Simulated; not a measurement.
{"formula": "CdInSbTe", "space_group": "R3m", "property": "point defect", "of": {"defect": "Te vacancy"}, "method": {"name": "DD-RSH-CAM supercell at one k-point, with the atoms held where r²SCAN+rVV10 left them after a search in PBEsol, and corrected for its size", "program": "VASP 6.6.1, with our DFT code for the band gap and the permittivities, and pydefect 0.10.1 for the correction", "known_error": "Seven anion vacancies' levels were 0.2 eV from measured ones on average."}, "notes": ["Only the nearest neighbours are listed, so longer bonds may be left out.", "The remaining notes are on the crystal's structure and ground state.", "The ground state's two gaps alone don't show whether spin–orbit coupling has inverted the bands.", "Without spin–orbit coupling, a narrow gap in r²SCAN+rVV10 of a compound of Sb, Te, Hg or Tl can be too wide as well as too narrow.", "With spin–orbit coupling a gap in r²SCAN+rVV10 is usually too narrow, unless the bands are inverted, so it needn't be nearer the real one than the gap without."], "caution": "Some of these results are doubtful; see the notes after them.", "values": {"host_band_gap_eV": 0.98, "stable_charges": [2, 0], "further_charges_may_be_stable": true, "transition_levels": [{"charges": "+2/0", "above_valence_band_eV": 0.59, "below_conduction_band_eV": 0.39}]}, "structure": {"cell": {"a": 4.605, "c": 22.666}, "sites": [["Cd", "3a", 0, 0, 0], ["In", "3a", 0, 0, 0.4961], ["Sb", "3a", 0, 0, 0.123], ["Te", "3a", 0, 0, 0.6217]], "relaxed_in": "r²SCAN+rVV10", "starting_structure": "a calculated one, made by putting other elements into a structure from the Materials Project or the Crystallography Open Database and relaxing it with the learned potential PET-OMat"}, "ground_state": {"method": "r²SCAN+rVV10", "program": "our DFT code", "energy_above_hull_meV_per_atom": 17, "magnetic_order": "none"}, "notes_on_the_results": {"notes": ["Charges from +2 to 0 were calculated, in a supercell of 48 atoms whose images lie 12.2 Å apart. There, at one mean-value k-point, away from Γ, VASP relaxed seven defect structures with PBEsol, and then, with r²SCAN+rVV10, the best at each charge that the defect held. A relaxation stops, often at its first step in the second functional, once it is predicted to gain under 4 meV more in the first or 8 meV in the second, and that gain is counted. One that runs out of steps may have up to 50 meV left. The size correction (after Kumagai and Oba) uses a static permittivity of 13.3 to 13.8 by axis. Across a direct gap of only 0.54 eV that permittivity may be too large, and so the correction too small.", "VASP then ran DD-RSH-CAM on three of the defect's structures and on the perfect cell, with the atoms held. Those are the states that were stable in r²SCAN or might become so, and the hybrid hasn't tested any other charge. The valence-band top is the perfect cell's highest level, moved by r²SCAN's step from its k-point to the true top, and the gap of 1.0 eV is DD-RSH-CAM's by our DFT code. These values leave out spin–orbit coupling, which narrows the ground state's gap by 0.23 eV. DD-RSH-CAM's share of exact exchange falls from 100% at short range to 9% at long range, which is the inverse of the crystal's electronic permittivity, and is half way between at 0.4 Å.", "As the Fermi level rises through the gap, the defect's charge goes from +2 to 0. (+2/0) lies 0.59 eV above the valence-band top and 0.39 eV below the conduction-band bottom. It takes more than one electron at once (negative U), and there the charge +1 lies 0.28 eV higher. No negative state was found to be stable in the gap.", "Counting from the valence-band top, the study from r²SCAN+rVV10's energies, in HSE06's gap of 0.8 eV, has (+2/0) at 0.24 eV. That puts (+2/0) 0.57 eV below HSE06's conduction-band bottom.", "At a charge of +2, its 3 nearest Cd (at first 2.85 Å away) move about 0.65 Å outwards, and its nearest In (at first 2.85 Å away) moves about 0.55 Å outwards. At a charge of 0, one In atom nearby moves 1.0 Å towards the site, and then has 3 Sb at 2.92 to 3.00 Å and 1 Cd at 2.98 Å.", "No run was made at a negative charge, since the search stops where PBEsol shows no level of the defect's own for more electrons, so such a state isn't ruled out."]}, "run_times": {"this_property": ["Our DFT code, r²SCAN DFPT permittivity and Born charges with their ground state (4 atoms, 256 k-points, further k-points of its own for the field's response): 3.6 min on 4 vCPUs (Intel Xeon Platinum 8259CL).", "Our DFT code, RPA@r²SCAN dielectric matrix at one q-point with its ground state (4 atoms, 4 k-points, 1,245 empty bands, 150 eV screening cutoff): 9 s on 16 vCPUs (AMD EPYC).", "Our DFT code, DD-RSH-CAM single point (4 atoms, 108 k-points): 19 s on 16 vCPUs (AMD EPYC).", "Our DFT code, r²SCAN single point, 2 runs (4 atoms): 4 s (64 k-points) and 8 s (256 k-points) on 4 vCPUs (Intel Xeon 6975P-C).", "Our DFT code, r²SCAN single point with band energies, 3 runs (4 atoms, 196 k-points): from 5 s (bands at 3 k-points) to 24 s (bands at 98 k-points) on 4 vCPUs, summing to 34 s.", "Our DFT code, HSE06 single point (4 atoms, 108 k-points): 27 s on 16 vCPUs (AMD EPYC).", "Our DFT code, r²SCAN DFPT Γ-point phonons, permittivity and Born charges with their ground state (4 atoms, 256 k-points, further k-points of its own for the field's response): 2.1 min on 4 vCPUs (Intel Xeon 6975P-C).", "pydefect, finite-size charge corrections, 9 runs: 2 to 3 s each on 4 vCPUs, summing to 19 s.", "Its runs, timed or not, include those on the perfect crystal, and the semilocal search for the defect's structures."]}}